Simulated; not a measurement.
{"formula": "FeRhSn4", "space_group": "I422", "property": "plasma frequency and Fermi velocity", "method": {"name": "r²SCAN", "program": "The DFT code and BoltzTraP2 26.3.1", "known_error": "In our tests on 28 metals, its plasma frequencies missed the measured ones by 13% in the median and were mostly too high, most of all in the magnets Fe and FeSn, at 1.7 and 2.6 times the measured."}, "notes": ["BoltzTraP2 interpolated the bands from 1027 irreducible k-points. The sums over the Fermi surface are at 300 K, without spin–orbit coupling, averaged over magnetic domains. The plasma frequency is Drude's, unscreened. All electrons are taken to have one mean free path λ, which isn't calculated. Correlations that make electrons heavier are left out.", "These are the figures of the magnetic order that is given, and can change much with that order.", "The remaining notes are on the crystal's structure and ground state.", "r²SCAN puts the magnetic metals Cr, Fe and Co too low in energy beside many of their compounds, so one that has been made can seem unstable, most of all where that element is among its competing phases. r²SCAN puts grey tin, the reference for Sn, about 0.1 eV per atom too far below white tin, the metal (against the real difference in Mehl et al., arXiv:2010.07168). So a metal's formation energy can be about 0.1 eV too high for each Sn atom, as our fit to measured intermetallics also finds, with a wide scatter. That changes its energy above the hull only where elemental Sn is a competing phase.", "r²SCAN can give a metal moments that are too large, or that the real one lacks, and can choose the wrong order."], "caution": "The crystal's structure or ground state is in some doubt; see the notes after the results.", "values": {"plasma_frequency_eV": 3.09, "rms_fermi_velocity_1e5_m_per_s": 3.73, "resistivity_times_mean_free_path_1e-16_ohm_m2": 20.5, "lowest_plasma_frequency_eV": 3.05, "highest_plasma_frequency_eV": 3.18, "resistivity_times_mean_free_path_along_best_axis_1e-16_ohm_m2": 19.3, "resistivity_times_mean_free_path_along_worst_axis_1e-16_ohm_m2": 21.2}, "structure": {"cell": {"a": 6.582, "c": 5.457}, "sites": [["Fe", "2a", 0, 0, 0], ["Rh", "2b", 0, 0, 0.5], ["Sn", "8j", 0.1607, 0.6607, 0.25]], "relaxed_in": "r²SCAN", "starting_structure": "a calculated one from the Open Quantum Materials Database"}, "ground_state": {"method": "r²SCAN", "program": "dft", "energy_above_hull_meV_per_atom": 129, "magnetic_order": "antiferromagnetic", "kind_of_order_is_decided_in_this_method": false}, "notes_on_the_results": {"notes": ["The plasma frequency is 3.05 eV in the ab plane and 3.18 along c, with a root mean square of 3.09. On their own k-mesh, these sums have 0.52 states per eV and atom at the Fermi level.", "The resistivity times λ is 21.2 × 10⁻¹⁶ Ω m² in the ab plane and 19.3 along c, with a harmonic mean of 20.5.", "The remaining notes are on the crystal's structure and ground state.", "The magnetic order is undecided, since the lowest states are too close to rank with confidence."]}, "run_times": {"this_property": ["r²SCAN single point with band energies, 8 runs (12 atoms, 384 k-points, spin-polarised): from 37 s (bands at 72 k-points) to 2.3 min (bands at 514 k-points) on 16 vCPUs (AMD EPYC), summing to 11 min.", "BoltzTraP2, band interpolation and Boltzmann transport, 4 runs (12 atoms, 14 bands): from 4 s (72 irreducible k-points) to 10 s (1,027 irreducible k-points) on 4 vCPUs (AMD EPYC), summing to 25 s.", "Together these used 2.9 vCPU-hours."]}}